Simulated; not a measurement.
{"formula": "SrRh2Al3", "space_group": "Cmcm", "property": "Bader charges", "method": {"name": "r²SCAN, with Bader's analysis of the density", "program": "our DFT code", "known_error": "In our tests on over 100 crystals, our DFT code's and VASP's mean charges of an element differed by 0.01 e in the median, and by about 0.3 e at most, in perchlorates, where our DFT code's match a calculation with all the electrons."}, "notes": ["Sites are numbered by element in the order of the structure's list, and are given only where an element's atoms differ by 0.05 e or more.", "A Bader charge is not an oxidation state: in a salt it's usually smaller, and in an alloy it also counts how the atoms share the space.", "Our own script averages the atoms' charges, and gives any maximum of the density on a bond between two like atoms of a non-metal or metalloid to those atoms.", "Electrons between the atoms, as in an electride, count as an atom's unless the density has a maximum there."], "values": {"mean_charges_e": {"Sr": 1.34, "Rh": -2.72, "Al": 1.37}, "charges_of_unlike_sites_e": {"Al1": 1.47, "Al2": 1.32}, "mean_basin_volumes_Å3": {"Sr": 19.8, "Rh": 29.9, "Al": 11.3}}, "structure": {"cell": {"a": 10.385, "b": 7.778, "c": 5.618}, "sites": [["Sr", "4c", 0, 0.1522, 0.25], ["Rh", "8e", 0.3041, 0, 0], ["Al", "4c", 0, 0.5624, 0.25], ["Al", "8g", 0.2013, 0.7771, 0.25]], "relaxed_in": "r²SCAN", "starting_structure": "a calculated one from the Alexandria database"}, "ground_state": {"method": "r²SCAN", "program": "our DFT code", "energy_above_hull_meV_per_atom": 41, "magnetic_order": "none"}, "run_times": {"this_property": ["Our DFT code, r²SCAN single point with Bader charges (12 atoms, 420 k-points): 15 s on 16 vCPUs (AMD EPYC)."]}}